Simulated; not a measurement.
{"formula": "Tb3CuGeSe7", "space_group": "P6_3", "property": "effective masses", "method": {"name": "r²SCAN without spin–orbit coupling or phonons, as the bare bands' conductivity masses, averaged over each edge's carriers at 300 K", "program": "Our DFT code and BoltzTraP2 26.3.1", "known_error": "We have no test with 4f electrons in the core, and in our tests against HSE06 with spin–orbit coupling, r²SCAN's mean masses were 8% off for the electrons of 12 semiconductors and 13% off for the holes of nine, which were mostly too light."}, "notes": ["A carrier's mass is the harmonic mean over directions.", "The distance to the next band is the least at one k-point, among the states within 0.1 eV of the edge.", "Real 4f levels, which are left out, can lie within the gap, and then take the place of a band edge.", "Coordinates of k are in the reciprocal axes of the conventional cell.", "The remaining notes are on the crystal's structure and ground state.", "Tb is calculated as trivalent, with its 4f electrons held in the core, so their moment and levels are left out. Its PAW file is pslibrary's, regenerated with an added f projector that was set by agreement with VASP.", "r²SCAN puts Cu's and Ag's filled d levels too high, so such a compound's gap is typically 0.6 to 1.1 eV too narrow, and can close."], "structure": {"cell": {"a": 10.293, "c": 6.146}, "sites": [["Tb", "6c", 0.1385, 0.3569, 0], ["Cu", "2a", 0, 0, 0.4357], ["Ge", "2b", "1/3", "2/3", 0.5837], ["Se", "2b", "1/3", "2/3", 0.2032], ["Se", "6c", 0.0942, 0.5737, 0.7458], ["Se", "6c", 0.1042, 0.2609, 0.4549]], "relaxed_in": "r²SCAN", "starting_structure": "a calculated one from the Materials Project"}, "values": {"electron_mass_mₑ": 0.54, "electron_masses_by_direction_mₑ": {"in the ab plane": 0.72, "along c": 0.35}, "electron_density_of_states_mass_mₑ": 0.85, "effective_density_of_conduction_states_at_300_K_per_cm3": 2e+19, "conduction_bottom_at": "near k = (0, 0, 0.34)", "distance_to_the_next_conduction_band_eV": 0.45, "hole_mass_mₑ": 0.93, "hole_masses_by_direction_mₑ": {"in the ab plane": 0.68, "along c": 3.4}, "hole_density_of_states_mass_mₑ": 1.7, "effective_density_of_valence_states_at_300_K_per_cm3": 5.6e+19, "valence_top_at": "near k = (0, 0, 0.34)", "distance_to_the_next_valence_band_eV": 0.0}, "ground_state": {"method": "r²SCAN", "program": "our DFT code", "energy_above_hull_meV_per_atom": 0, "magnetic_order_without_4f_moments": "none"}, "run_times": {"this_property": ["Our DFT code, r²SCAN single point with band energies, 6 runs (24 atoms, 36 k-points): from 18 s (bands at 16 k-points) to 3.9 min (bands at 320 k-points) on 16 vCPUs, summing to 11 min.", "Our DFT code, r²SCAN single point with band energies (24 atoms, 36 k-points, bands at 1 k-point): 44 s on 4 vCPUs (AMD EPYC).", "BoltzTraP2, band interpolation and Boltzmann transport (24 atoms, 6 bands, 387 irreducible k-points): 9 s on 4 vCPUs (AMD EPYC).", "Together these used 3.1 vCPU-hours."]}}